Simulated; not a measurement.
{"formula": "Y3Al5O12", "space_group": "Ia-3d", "property": "point defect", "of": {"defect": "Zr on Al's site", "site": ["Al", "16a", 0, 0, 0]}, "method": {"name": "r²SCAN supercell at one k-point, searched from several starting structures in PBEsol, corrected for its size, and set against HSE06's band edges, with the energies of the states that are stable or nearly so from a larger supercell of 160 atoms", "program": "VASP 6.6.1, with our DFT code for the band edges and the permittivity, and pydefect 0.10.1 for the correction", "known_error": "Twenty donors' levels were 0.15 eV from measured ones on average, but the seven deeper than 0.1 eV were 0.4 off and the worst 1.4; formation energies were 0.5 eV off for Schottky and Frenkel pairs, nearly all in halides, and a like calculation of neutral oxygen vacancies was 0.8 eV off; those tests had no larger supercell."}, "notes": ["Where Zr has a partly filled d or f shell, its levels are less sure, since r²SCAN misplaces such a shell.", "Only the nearest neighbours are listed, so longer bonds may be left out. An element's sites are numbered in the order in which the structure lists them. HSE06 often makes so wide a gap too narrow, by a few tenths of an eV or, in the widest, by over 2 eV, so levels may lie further from one edge or both than is given, and one just inside the true gap may be missed. The edges' error also passes into the formation energies of charged states, and of those with a shallow or localised carrier.", "The remaining notes are on the crystal's structure and ground state.", "The gap in r²SCAN is typically 20 to 30% too narrow, by our tests."], "caution": "Some of these results are doubtful; see the notes after them.", "structure": {"cell": {"a": 12.01}, "sites": [["Y", "24c", 0.125, 0, 0.25], ["Al", "16a", 0, 0, 0], ["Al", "24d", 0.375, 0, 0.25], ["O", "96h", 0.0307, 0.0504, 0.6489]], "relaxed_in": "r²SCAN", "starting_structure": "a measured one from the Crystallography Open Database"}, "values": {"host_band_gap_eV": 6.25, "stable_charges": [1, 0], "further_charges_may_be_stable": true, "transition_levels": [{"charges": "+1/0", "above_valence_band_eV": 5.32, "below_conduction_band_eV": 0.94, "kind": "electron localised at the defect"}], "formation_energy_with_fermi_level_at_valence_band_top_eV": {"+1": -3.94, "0": 1.37, "-1": 7.82}, "formation_energy_with_fermi_level_in_mid_gap_eV": -0.81, "growth_for_these_energies": {"favours_the_defect": "most", "chemical_potentials_from_elements_at_0_K_eV": {"Zr": -0.76, "Al": -0.53}, "in_equilibrium_with": ["solid ZrAl₂ from the Materials Project", "solid Y₂Zr₄O₁₁ from our own calculations", "solid Y₄Zr₃O₁₂ from the Materials Project"]}, "unpaired_electrons": {"+1": 0, "0": 1}, "capture_of_a_carrier": {"charge_before": 0, "captures": "hole", "zero_phonon_line_eV": 5.32, "relaxation_energy_eV": 1.08, "mean_phonon_energy_meV": 77, "huang_rhys_factor": 14.0, "classical_barrier_to_nonradiative_capture_eV": 4.13, "emission_peak_if_radiative_eV": 4.23, "emission_width_at_300_K_eV": 0.72}}, "ground_state": {"method": "r²SCAN", "program": "our DFT code", "energy_above_hull_meV_per_atom": 0, "magnetic_order": "none"}, "notes_on_the_results": {"notes": ["Charges from +1 to −1 were calculated, in a supercell of 80 atoms whose images lie 10.4 Å apart. There, at one mean-value k-point, away from Γ, VASP relaxed 27 defect structures with PBEsol, and then, with r²SCAN, the best at each charge that the defect held. A relaxation stops, often at its first step in the second functional, once it is predicted to gain under 4 meV more in the first or 8 meV in the second, and that gain is counted. One that runs out of steps may have up to 50 meV left. The size correction (after Kumagai and Oba) uses a static permittivity of 11.1. Each of two sites of Al had its own search through the charges. The numbers here are for the site Al1, on which the defect costs least in r²SCAN, to within 0.05 eV, at a charge of 0.", "Aligned by the mean electrostatic potential, HSE06's valence-band top lies 0.84 eV below r²SCAN's, and its conduction-band bottom 0.31 eV above r²SCAN's, whose gap is 5.11 eV with the supercell's settings. Unless it is said below, a deep level stays put while those edges move, so its depth changes by that edge's shift.", "With r²SCAN, VASP also relaxed the states that are stable or nearly so in a larger supercell, of 160 atoms whose images lie 12.0 Å apart, and corrected them likewise. That changed their energies by −0.02 eV at +1, −0.05 eV at 0 with the electron trapped and −0.07 eV at −1. The results include those changes, while the structures, the relaxation that follows a capture and any other state's energy are the first cell's. Counting from the valence-band top, the first cell alone gave (+1/0) at 5.35 eV.", "At the level (+1/0) the electron is localised on a single Zr (one with 6 O neighbours). Its energy is taken from the orbital that it fills, in the distorted cell with that orbital empty, since r²SCAN would spread it out, and moves with the conduction-band bottom from r²SCAN to HSE06. It isn't known whether the defect can turn negative, since no starting structure put a second electron into the first one's distortion.", "At a charge of +1, it has 6 O at 2.07 Å, where Al had 6 O at 1.92 Å. At a charge of 0 the defect has the localised electron. 77% of its orbital is on one Zr. The Zr's 6 bonds to O, of 2.07 Å, lengthen by between 0.01 and 0.09 Å.", "At a charge of 0 the defect can capture a hole from the valence-band top, which frees 5.32 eV. The atoms then move, by 1.4 amu^½ Å in mass-weighted distance, and give 1.08 eV to phonons, so the emission peaks at 4.23 eV. Of that relaxation, 0.42 eV is the correction for the cell's size, mostly for the ions' polarisation beyond it. The motion and its forces are only those within the cell. By the forces that set off that motion, the phonons' mean energy is 77 meV, and so the Huang–Rhys factor is 14. That makes the band 0.68 eV wide at half its height in the cold, and 0.72 eV at 300 K. The two states' parabolas cross 4.1 eV up, which is the classical barrier to capture without light. Any error in HSE06's gap passes into these energies. Stiff modes rule the phonons' mean energy, so the Huang–Rhys factor is a lower bound. This isn't the light of a transition within Zr's own d or f shells, which wasn't calculated. The hole is taken from its band's edge, though by this method it first traps itself in this crystal, by 0.69 eV, which would lower the zero-phonon line by as much. In our tests in GaN, this method's emission peaks were 0.15 to 0.9 eV too low.", "The levels on the other site are only for information, and are from r²SCAN's energies in the first supercell, counted from HSE06's valence-band top. On Al2 it costs 1.33 eV more in mid-gap, and has (+1/0) at 5.11 eV.", "By this method an electron also traps itself in the perfect crystal, by perhaps 0.25 eV, so no more than the rest of its depth binds it to the defect.", "O₂ is taken as no richer than at 1000 K and 1 bar, and all else is at 0 K. With the Fermi level less than 3.94 eV above the valence-band top its energy is below zero, so it would form until it had pushed the Fermi level back.", "The functionals r²SCAN and DD-RSH-CAM agree that this defect can turn positive (a donor level), but not on whether it can also turn negative (an acceptor level): in r²SCAN it is stable at a charge of +1 and 0; in DD-RSH-CAM at +1, 0 and −1. A level counts here however deep it is, and needn't dope the crystal. Further charges may be stable in each. The defect has no settled list of charges in HSE06. The one level that can be compared is (+1/0): r²SCAN and DD-RSH-CAM put it 85% and 88% of the way up their gaps, and differ by 3% of the gap. Levels that aren't settled in HSE06 are left out of this comparison, and the functionals may differ more on those. These results aren't independent: each hybrid starts from r²SCAN's structures and spins and tries no other charge, and r²SCAN takes HSE06's band edges."]}, "run_times": {"this_property": ["Our DFT code, r²SCAN single point (80 atoms, 3×3×3 k-mesh): 9 s on 16 vCPUs (AMD EPYC).", "Our DFT code, HSE06 single point with band energies (80 atoms, 2×2×2 k-mesh, bands at 1 k-point): 2.5 min on 32 vCPUs (AMD EPYC).", "Our DFT code, r²SCAN single point with band energies (80 atoms, 3×3×3 k-mesh, bands at 4 k-points): 14 s on 16 vCPUs (AMD EPYC).", "Our DFT code, r²SCAN DFPT Γ-point phonons, permittivity and Born charges with their ground state (80 atoms, 3×3×3 k-mesh, further k-points of its own for the field's response): 4.8 min on 16 vCPUs (AMD EPYC).", "pydefect, finite-size charge corrections, 42 runs: 2 to 3 s each on 4 vCPUs, summing to 1.7 min.", "Its runs, timed or not, include those on the perfect crystal, and any on an element, but not those behind its hull of competing phases."]}}